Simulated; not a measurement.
{"formula": "WCl4", "space_group": "C2/m", "property": "relaxed structure and ground state", "method": {"name": "MS2", "program": "VASP 6.6.1", "in_general": "The crystal is relaxed with density functional theory in VASP, a plane-wave PAW code, using MS2, a meta-GGA functional, with spin. DFT starts from a learned potential's guess (PET-MAD or PET-OMat) where that lies near the starting structure, and from the starting structure too where the guess goes far. A few collinear magnetic orders are tried wherever a moment survives, and the relaxation keeps the starting symmetry unless such an order lowers it. All this is at 0 K, for perfectly ordered crystals, without zero-point energy, spin–orbit coupling, a Hubbard U or long-range dispersion forces. VASP gives the energies, forces and stresses, and our own optimiser moves the atoms and the cell, with the stress corrected for the finite cutoff. In our tests, runs on one structure settled in states up to 0.17 eV per atom apart, and volumes were up to 8% too small."}, "structure": {"cell": {"a": 12.557, "b": 6.44, "c": 8.404, "beta": 130.35}, "sites": [["W", "4g", 0, 0.2041, 0], ["Cl", "4i", 0.2044, 0, 0.1833], ["Cl", "4i", 0.3301, 0, 0.8475], ["Cl", "8j", 0.0148, 0.2385, 0.2846]], "relaxed_in": "MS2", "starting_structure": "a calculated one from the Materials Project", "before_relaxation": {"space_group": "C2/m", "cell": {"a": 12.186, "b": 6.467, "c": 8.289, "beta": 130.82}, "sites": [["W", "4g", 0, 0.2036, 0], ["Cl", "4i", 0.212, 0, 0.1833], ["Cl", "4i", 0.3233, 0, 0.8472], ["Cl", "8j", 0.0216, 0.2383, 0.295]]}}, "values": {"volume_Å3_per_atom": 25.89, "density_g_per_cm3": 4.18, "formation_energy_eV_per_atom": -0.873, "band_gap_eV": 0.37, "least_direct_gap_eV": 0.44, "magnetic_order": "none"}, "notes_on_the_results": {"notes": ["Relaxed WCl₄: space group C2/m, 10 atoms in the primitive cell, 25.89 Å³ per atom, 4.18 g/cm³", "Neighbours: W has 6 Cl (2 at 2.29, 2 at 2.36 and 2 at 2.51 Å) and 1 W at 2.63 Å [WCl₆ octahedron, angles 81 to 112°]. Cl1 has 2 W at 2.36 Å (68° apart). Cl2 has 2 W at 2.51 Å (99° apart). Cl3 has 1 W at 2.29 Å.", "The strongest bonds, judged by their lengths, form chains, and the shortest contact between those is Cl–Cl at 3.80 Å.", "Formation energy: −0.873 eV per atom, from bcc W (space group Im-3m) and Cl₂ molecules.", "Magnetism: no moments. No lower state came from starting with parallel or opposed spins.", "Band gap (MS2): 0.37 eV, indirect, from a point near k = (0, 0.69, 0) to the zone-boundary point k = (1, 0, −0.5). The least direct gap is 0.44 eV, at a point near k = (0, 0.68, 0). Here k is in the reciprocal axes of the conventional cell."]}, "run_times": {"this_calculation": ["VASP, MS2 single point, 3 runs (10 atoms, light settings): from 81 s (45 k-points) to 6.0 min (45 k-points, spin-polarised) on 4 vCPUs, summing to 10 min.", "VASP, MS2 single point (10 atoms, 128 k-points): 92 s on 16 vCPUs (Intel Xeon).", "The learned potential PET-OMat, finite-difference Hessian to precondition DFT's relaxation, 2 runs (10 atoms): 8 to 11 s each on 4 vCPUs (AMD EPYC).", "VASP, MS2 relaxation, 2 runs (10 atoms): 11 min (100 k-points, 3 steps) and 19 min (45 k-points, 8 steps) on 16 vCPUs (AMD EPYC).", "VASP, MS2 single point with band energies (10 atoms, 100 k-points, bands at 249 k-points): 7.4 min on 16 vCPUs (Intel Xeon).", "Together these used 11 vCPU-hours."]}}